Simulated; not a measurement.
{"formula": "CsKIn2I8", "space_group": "R-3", "property": "refractive index and optical absorption", "method": {"name": "r²SCAN with spin–orbit coupling, by independent particles, with the shift that would give HSE06's gap without the coupling, and without excitons, local fields or phonons", "program": "dft", "known_error": "In our tests it missed 15 measured gaps of compounds of Tl, Pb or Bi by 0.4 eV on average, mostly too low, and eight refractive indices were 4% too high."}, "notes": ["Each transition is smeared by 0.1 eV, which limits how well an onset is placed.", "The onsets share the error of HSE06's gap. In our tests on 31 oxides and halides of Zn, Cd, Ga, In, Ge, Sn or Sb, HSE06's gap was nearly always narrower than the measured one, by 0.55 eV on average.", "The remaining notes are on the crystal's structure and ground state.", "The gap of a halide in r²SCAN+rVV10 is typically 25 to 35% too narrow, by our tests.", "With spin–orbit coupling a gap in r²SCAN+rVV10 is usually too narrow, so it needn't be nearer the real one than the gap without."], "values": {"refractive_index_at_long_wavelengths": 1.95, "electronic_permittivity": 3.81, "refractive_index_at_589_nm": 2.04, "refractive_index_at_589_nm_by_polarisation": {"across c": 2.05, "along c": 2.02}, "birefringence_at_long_wavelengths": 0.028, "birefringence_at_589_nm": 0.039, "abbe_number": 13, "onset_of_direct_absorption_at_1_per_μm_eV": 3.22, "onset_above_band_gap_eV": 0.04, "onset_of_direct_absorption_at_10_per_μm_eV": 3.57, "direct_absorption_at_589_nm_per_μm": 0, "efficiency_of_an_ideal_solar_cell_0.5_μm_thick_by_direct_absorption_percent": 2.7}, "structure": {"cell": {"a": 7.728, "c": 32.198}, "sites": [["Cs", "3a", 0, 0, 0], ["K", "3b", 0, 0, 0.5], ["In", "6c", 0, 0, 0.2554], ["I", "6c", 0, 0, 0.3399], ["I", "18f", 0.0235, 0.3817, 0.5614]], "relaxed_in": "r²SCAN+rVV10", "starting_structure": "a calculated one from the Alexandria database"}, "ground_state": {"method": "r²SCAN+rVV10", "program": "dft", "energy_above_hull_meV_per_atom": 13, "magnetic_order": "none"}, "notes_on_the_results": {"notes": ["Every transition is moved up by 0.53 eV, which without the coupling would make the least direct gap 3.47 eV, as in HSE06. The coupling narrows r²SCAN's least direct gap by 0.29 eV, to 2.65 eV, which the shift makes 3.18 eV. It narrows r²SCAN's band gap by 0.29 eV, and the same change turns the 3.47 eV in HSE06 into 3.18 eV.", "Some polarisation reaches 1 per μm at 3.19 eV, and at 3.34 eV all of them do, a spread of 0.15 eV. By axis, it is first reached at 3.19 eV across c and 3.34 eV along c.", "Up to 10 eV, the mean ε₂, smoothed by 0.1 eV, has peaks of 2.5 at 3.8 eV, 5.6 at 6.3 eV and 5.0 at 8.3 eV.", "Sunlight (AM1.5G) offers 1.1 mA/cm² above the band gap of 3.18 eV, of which a film 500 nm thick on a mirror, with no reflection at its front, absorbs 1.0. With only the radiative loss of a perfect absorber with that gap, a film's efficiency would be 2.7%.", "Without the coupling, by the same functional and shift, absorption would reach 1 per μm at 3.47 eV, which is at its band gap of 3.47 eV; the spread between polarisations would be 0.17 eV; the index at 589 nm would be 2.03; the Abbe number would be 14.5; a film's efficiency would be 1.3%."]}, "run_times": {"this_property": ["r²SCAN single point, 2 runs (12 atoms): 7 s (25 k-points) and 15 s (81 k-points) on 4 vCPUs (Intel Xeon).", "r²SCAN single point with band energies (12 atoms, 25 k-points, bands at 32 k-points): 12 s on 16 vCPUs (Intel Xeon).", "r²SCAN single point with band energies (12 atoms, 25 k-points, bands at 3 k-points): 12 s on 4 vCPUs (Intel Xeon).", "HSE06 single point with band energies (12 atoms, 25 k-points, bands at 5 k-points): 2.3 min on 16 vCPUs (Intel Xeon).", "r²SCAN+SOC single point with band energies (12 atoms, 25 k-points, with a search for the band edges over many further k-points): 19 s on 16 vCPUs (Intel Xeon).", "r²SCAN+SOC single point with independent-particle optics (12 atoms, 25 k-points, 675-point k-mesh for the optics, 362 bands): 8.5 min on 16 vCPUs (Intel Xeon).", "r²SCAN single point with independent-particle optics (12 atoms, 25 k-points, 675-point k-mesh for the optics, 181 bands): 85 s on 16 vCPUs (Intel Xeon).", "r²SCAN single point with independent-particle optics (12 atoms, 32 k-points, 181 bands, k·p interpolation between the k-points): 3.2 min on 4 vCPUs (Intel Xeon).", "Together these used 3.6 vCPU-hours."]}}